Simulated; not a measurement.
{"formula": "Ag2BiGeTe4", "space_group": "I-42m", "property": "optical response and colour of a metal", "method": {"name": "r²SCAN+rVV10", "program": "dft", "known_error": "In our tests on 21 metals, its reflectance near 633 nm missed the measured one by 4 percentage points in the median, but by 19 to 28 in copper, TiN and AuAl₂, and in an earlier test by 38 in VN."}, "notes": ["The spectrum is that of independent particles, without local fields or spin–orbit coupling. The free electrons' damping isn't calculated, but taken as 0.1 eV. The transitions between bands are smeared by 0.1 eV, and their lifetimes, which would smooth peaks and dips, are left out.", "A reflectance is a flat surface's at normal incidence, and the colour is that of its mirror reflection in daylight. They and ε are means over polarisations. The film is free-standing and has that mean ε, and the sunlight is AM1.5G. The sphere is far smaller than the wavelength, and a value for a range is a mean over photon energy. The dip is the lowest clear local minimum from 390 to 750 nm, and its place is only rough.", "r²SCAN+rVV10 puts the filled d bands of Ag too high, so any transitions from them begin too low, in a true metal by some tenths of an eV.", "The lowest plasmon is taken as the first energy at which ε₁ rises through zero with an ε₂ under 2, or under 5 if that zero is sharp. The strongest peak of energy loss can lie far higher. Over 8 eV ε₁ often grazes zero, so the plasmon can be many eV wide, and another zero could have counted. Its energy hasn't been tested against measurement."], "values": {"unscreened_plasma_energy_of_free_electrons_eV": 2.51, "least_unscreened_plasma_energy_over_polarisations_eV": 0.76, "polarisation_of_plasmon_and_onset": "across c", "lowest_plasmon_eV": 13.51, "interband_onset_eV": 0.58, "reflectance_percent": {"450 nm": 37, "550 nm": 32, "633 nm": 34, "650 nm": 35}, "permittivity_at_633_nm": {"ε1": 7.6, "ε2": 8.8}, "dip_in_reflectance": {"wavelength_nm": 500, "reflectance_percent": 31}, "interband_ε2": {"0.5 eV": 0.2, "0.75 eV": 5.9, "1 eV": 7.4, "1.25 eV": 6.4, "1.5 eV": 5.3, "2 eV": 8.4, "3 eV": 11, "5 eV": 6.4}, "colour_CIELAB": {"L*": 64, "a*": 4, "b*": -4, "C*": 6}, "sunlight_absorbed_by_an_opaque_piece_percent": 65, "daylight_through_a_10_nm_film_percent": 47, "width_of_hyperbolic_range_eV": 0.29, "absorption_of_a_small_sphere_in_water_um2_per_um3": {"400 to 700 nm": 9.8, "700 to 1350 nm": 5.0}, "mean_interband_ε2_from_800_to_2500_nm": 5.6}, "structure": {"cell": {"a": 6.857, "c": 11.338}, "sites": [["Ag", "4d", 0, 0.5, 0.25], ["Bi", "2a", 0, 0, 0], ["Ge", "2b", 0, 0, 0.5], ["Te", "8i", 0.2239, 0.2239, 0.3694]], "relaxed_in": "r²SCAN+rVV10", "starting_structure": "a calculated one from the Alexandria database"}, "ground_state": {"method": "r²SCAN+rVV10", "program": "dft", "energy_above_hull_meV_per_atom": 135, "magnetic_order": "none"}, "notes_on_the_results": {"notes": ["The free electrons' plasma energy is 2.51 eV (3.0 across c and 0.8 along c). The plasmon is given for light polarised across c, where the crystal conducts best. That polarisation's ε₁ first rises through zero at 0.65 eV, but with an ε₂ of 5.8 that is too damped to count as a plasmon. The lowest zero that is sharp, or has little loss, is the plasmon at 13.51 eV.", "Up to 8 eV, the mean ε₂ of the transitions between bands has local peaks of 8.5 at 0.9 eV, 9.3 at 1.9 eV and 13 at 3.2 eV. For light polarised across c, the ε₂ of the transitions between bands first reaches 1 at 0.58 eV. A clear window, in which it stays under 1 just above the plasmon, is looked for only where the plasmon lies under 5 eV.", "At 633 nm, by axis, ε is 7.7 + 11i across c and 7.4 + 5.2i along c. Depending on the polarisation, it reflects 37% across c and 27% along c, a contrast of 10 points.", "Between 0.5 and 5 eV, a small sphere of it in water absorbs with its most prominent peak at 0.61 eV, where its cross-section for each volume is 8.2 μm² per μm³ and ε is −3.7 + 5.4i for the polarisation that absorbs most. By 5 eV that cross-section has risen further, to 63. The sphere's plasmon needs ε₁ near −3.5 and a small ε₂.", "From 0.3 eV, the lowest energy that is looked at, to 0.59 eV the crystal is hyperbolic: ε₁ is negative for one polarisation and positive for another, and in both larger in size than ε₂. The loss matters least at 0.40 eV, where ε is −37 + 13i across c and 8.0 + 0.86i along c. Its upper end is set by the negative ε₁, and just beyond it ε is −4.7 + 5.4i across c."]}, "run_times": {"this_property": ["r²SCAN+rVV10 single point with independent-particle optics (8 atoms, 245 k-points, 138 bands, k·p interpolation between the k-points): 97 s on 4 vCPUs (AMD EPYC)."]}}